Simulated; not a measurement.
{"formula": "LaCoNi", "space_group": "P-6m2", "property": "magnetic ground state among collinear orders", "method": {"name": "r²SCAN", "program": "dft", "known_error": "On metals of V to Ni other than oxides and halides in our tests, it told rightly whether a magnet has a net moment or is an antiferromagnet in 82 of 96, made strong magnets' net moments 14% too large on average, and gave moments to 13 of 22 that have no magnetic order. Its competing phases and elements may have used any of our builds. Put on one zero, their energies agreed within 0.13 meV per atom in nine of ten, but about one magnetic run in fifty ended in another state."}, "notes": ["The moments are spins alone, and a site's is that within a sphere whose radius is about 0.4 of its atom's shortest bond.", "r²SCAN puts the magnetic metals Cr, Fe and Co too low in energy beside many of their compounds, so one that has been made can seem unstable, most of all where that element is among its competing phases.", "Plain r²SCAN's moments in the antiferromagnetic metals that we tested were about right where the measured ones are large, but 1 to 2 μB too high where those are about 2 μB or less. Plain r²SCAN also gives moments, small or large, to many metals that have no magnetic order."], "caution": "Some of these results are doubtful; see the notes after them.", "structure": {"cell": {"a": 4.057, "c": 4.082}, "sites": [["La", "1a", 0, 0, 0], ["Co", "1d", "1/3", "2/3", 0.5], ["Ni", "1f", "2/3", "1/3", 0.5]], "relaxed_in": "r²SCAN", "starting_structure": "a calculated one from the Alexandria database"}, "values": {"magnetic_order": "antiferromagnetic", "kind_of_order_is_decided_in_this_method": true, "net_moment_μB_per_formula_unit": 0.0, "site_moments_μB": {"La": [0.03, -0.03], "Co": [1.51, -1.51], "Ni": [0.22, -0.22]}, "list_of_orders": [{"order": "the ground state's order (spins opposed in 1/3 of the Co–Ni pairs at 2.34 Å, 2/3 of the Co–Co pairs at 4.06 Å and none at 4.08 Å)", "energy_meV_per_magnetic_atom": -49}, {"order": "spins opposed in none of the Co–Ni pairs at 2.34 Å, none of the Co–Co pairs at 4.06 Å and all at 4.08 Å (0.7 μB on Ni)", "energy_meV_per_magnetic_atom": -19.0}, {"order": "parallel spins (0.6 μB on Ni)", "energy_meV_per_magnetic_atom": 0}]}, "ground_state": {"method": "r²SCAN", "program": "dft", "energy_above_hull_meV_per_atom": 128}, "notes_on_the_results": {"notes": ["By their coarse meshes of k-points, the list's energies can be several meV off.", "Another structure of this formula, one from Alexandria in space group Imma, lies 50 meV per atom below the crystal.", "Spins are opposed in 2/3 of the Co–Co pairs at 4.06 Å and in none at 4.08 Å. The spins form alternating (100) layers, 3.5 Å apart.", "This is the lowest state found from 17 collinear starts. The list's distances and energies, per Co, are from rougher runs with fewer k-points, on one structure close to the final one. With the two compared states relaxed and with the full k-points, this state lies 34 meV per Co below parallel spins. The list leaves out further states, from +33 up.", "In its magnetic order, a distortion strains the crystal by up to 1.0% and shifts atoms by up to 0.03 Å, which is averaged out in the structure that is given."]}}